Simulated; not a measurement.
{"formula": "La6Sn2N", "space_group": "Fm-3m", "property": "a calculation that gave no result", "of": {"calculation": "the spins' linear response", "settings": {"transition": "Néel", "functional": "r2SCAN"}}, "method": {"name": "the spins' linear response, for the crystal as relaxed in r²SCAN", "program": "dft"}, "caution": "The crystal's structure or ground state is in some doubt; see the notes after the results.", "structure": {"cell": {"a": 10.241}, "sites": [["La", "24e", 0.2453, 0, 0], ["Sn", "8c", 0.25, 0.25, 0.25], ["N", "4a", 0, 0, 0]], "relaxed_in": "r²SCAN", "starting_structure": "a calculated one from the Alexandria database"}, "ground_state": {"method": "r²SCAN", "program": "dft", "energy_above_hull_meV_per_atom": 80, "magnetic_order": "antiferromagnetic"}, "notes_on_the_results": {"notes": ["The calculation in r²SCAN gave no ordering temperature. The response couldn't be completed, as happens where a moment dies on the finer mesh or the state is unstable, so there are no values.", "The remaining notes are on the crystal's structure and ground state.", "Only some starts reach its moments, and DFT often gives such a metal moments that the real one lacks, so this one's may not be real.", "In its magnetic order, a distortion strains the crystal by up to 0.4% and shifts atoms by up to 0.03 Å, which is averaged out in the structure that is given."]}, "run_times": {"this_calculation": ["r²SCAN single point (9 atoms, 4×4×4 k-mesh, spin-polarised, light settings): 35 s on 4 vCPUs (Intel Xeon).", "r²SCAN single point with exchange couplings, stopped by an error (9 atoms, 7×7×7 k-mesh, spin-polarised): 2.3 min on 16 vCPUs (Intel Xeon).", "Together these used 39 vCPU-minutes."]}}